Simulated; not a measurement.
{"formula": "LaZrRh2", "space_group": "P4/mmm", "property": "relaxed structure and formation energy", "method": {"name": "r²SCAN", "program": "dft", "known_error": "On alloys and other crystals with few anions or none in our tests, it missed measured formation enthalpies by 0.05 eV per atom and volumes by 1.5% on average. Its competing phases and elements may have used any of our builds. Put on one zero, their energies agreed within 0.13 meV per atom in nine of ten, but about one magnetic run in fifty ended in another state."}, "notes": ["A learned potential took the relaxation's first steps, and DFT finished it. No distortion of lower symmetry was looked for, except any that an order of spins or orbitals brings, so the crystal may be unstable against one.", "The hull is built from a list of measured and predicted phases of these elements, in the same method. Most of those were relaxed by a learned potential and then loosely by DFT, which in a few left the potential's cell as it was.", "In our tests the cohesive energies of 22 transition metals missed by 0.4 eV per atom on average, and a compound carries its elements' errors in proportion.", "The states at the Fermi level are averaged over about 0.1 eV.", "The formation energy is relative to double hcp La, ω-Zr (lower in r²SCAN than its usual form) and fcc Rh.", "Our list of phases has no other structure of this formula, so none was compared."], "structure": {"cell": {"a": 3.32, "c": 7.308}, "sites": [["La", "1a", 0, 0, 0], ["Zr", "1b", 0, 0, 0.5], ["Rh", "2h", 0.5, 0.5, 0.2952]], "relaxed_in": "r²SCAN", "before_relaxation": {"source": "a calculated one from the Alexandria database", "space_group": "P4/mmm", "cell": {"a": 3.358, "c": 7.253}, "sites": [["La", "1a", 0, 0, 0], ["Zr", "1b", 0, 0, 0.5], ["Rh", "2h", 0.5, 0.5, 0.2911]]}}, "values": {"formation_energy_eV_per_atom": -0.745, "energy_above_hull_meV_per_atom": 96, "cohesive_energy_eV_per_atom": 5.87, "band_gap_eV": 0.0, "states_at_fermi_level_per_eV_per_atom": 0.71, "unenhanced_sommerfeld_coefficient_mJ_per_K2_per_mol_of_atoms": 1.67, "density_g_per_cm3": 8.99, "volume_Å3_per_atom": 20.14, "magnetic_order": "none", "dimensions_of_bonding": 3, "is_polar": false, "nearest_neighbours_Å": {"Zr–Rh": 2.78, "La–Rh": 3.19}, "neighbours": {"La": "8 Rh at 3.19 Å, 4 La at 3.32 Å and 2 Zr at 3.65 Å", "Zr": "8 Rh at 2.78 Å, 4 Zr at 3.32 Å and 2 La at 3.65 Å", "Rh": "4 Zr at 2.78 Å, 5 Rh (1 at 2.99 and 4 at 3.32 Å) and 4 La at 3.19 Å"}, "lowest_mixture_of_other_formulas": [{"formula": "LaRh", "space_group": "P6_3/mmc", "share_of_atoms": 0.5, "formation_energy_eV_per_atom": -0.812, "structure_is_from": "Alexandria"}, {"formula": "ZrRh", "space_group": "Pnma", "share_of_atoms": 0.5, "formation_energy_eV_per_atom": -0.871, "structure_is_from": "the Materials Project"}], "energy_above_that_mixture_meV_per_atom": 96}, "notes_on_the_results": {"notes": ["No lower state came from starting with parallel or opposed spins."]}, "run_times": {"relaxation_and_ground_state": ["The learned potential PET-MAD, first guess at the structure, which DFT may not use (4 atoms): 15 s on 4 vCPUs (AMD EPYC).", "r²SCAN single point, 11 runs: from 7 s (4 atoms, 384 k-points, light settings) to 25 s (4 atoms, 384 k-points, spin-polarised, light settings) on 4 vCPUs, summing to 2.5 min.", "r²SCAN relaxation (4 atoms, 486 k-points, 5 steps): 37 s on 4 vCPUs (Intel Xeon).", "r²SCAN relaxation (4 atoms, 2,700 k-points, 5 steps): 9 s on 16 vCPUs (AMD EPYC).", "r²SCAN single point with band energies (4 atoms, 576 k-points, bands at 234 k-points): 12 s on 4 vCPUs (AMD EPYC).", "Together these used 17 vCPU-minutes."]}}